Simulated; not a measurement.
{"formula": "C24H34N4O6", "space_group": "P-1", "property": "refractive index and optical absorption", "method": {"name": "r²SCAN+rVV10 by independent particles, moved to HSE06's gap, without excitons, local fields, phonons or spin–orbit coupling", "program": "dft", "known_error": "In our tests on three crystals of molecules or rare-gas atoms the refractive index was 6 to 9% too high, partly because their relaxed cells are denser than the measured ones."}, "notes": ["Local fields, which are strong in a molecule or a molecular ion, would lower the index most along its bonds, and can halve the birefringence, though they hardly changed a carbonate's.", "The onsets rest on HSE06's gap, which is too narrow in such crystals, and leave out excitons, which lower a real edge and so take back much of that error, or reverse it. In our two tests, that gap lay 0.3 and 0.4 eV above the measured edge of absorption.", "Coordinates of k are in the reciprocal axes of the conventional cell.", "The remaining notes are on the crystal's structure and ground state.", "In a crystal of molecules, the gap in r²SCAN+rVV10 was typically 35 to 45% narrower than by G₀W₀ in our tests."], "values": {"refractive_index_at_long_wavelengths": 1.7, "electronic_permittivity": 2.9, "refractive_index_at_589_nm": 1.74, "refractive_index_at_589_nm_by_polarisation": {"at 55° from a": 1.53, "at 41° from a": 1.78, "at 35° from b": 1.89}, "birefringence_at_long_wavelengths": 0.316, "birefringence_at_589_nm": 0.359, "abbe_number": 28, "onset_of_direct_absorption_at_1_per_μm_eV": 4.38, "onset_above_band_gap_eV": 0.01, "onset_of_direct_absorption_at_10_per_μm_eV": 4.5, "direct_absorption_at_589_nm_per_μm": 0, "efficiency_of_an_ideal_solar_cell_0.5_μm_thick_by_direct_absorption_percent": 0.0}, "structure": {"cell": {"a": 5.282, "b": 6.437, "c": 16.722, "alpha": 93.11, "beta": 91.68, "gamma": 102.15}, "sites": [["C", "2i", 0.0033, 0.4105, 0.1059], ["C", "2i", 0.0151, 0.7872, 0.3651], ["C", "2i", 0.0937, 0.8972, 0.2976], ["C", "2i", 0.1286, 0.622, 0.3865], ["C", "2i", 0.1409, 0.2271, 0.1126], ["C", "2i", 0.1754, 0.5607, 0.828], ["C", "2i", 0.2852, 0.8338, 0.2538], ["C", "2i", 0.2922, 0.2001, 0.0378], ["C", "2i", 0.3219, 0.5696, 0.3389], ["C", "2i", 0.3733, 0.8607, 0.5849], ["C", "2i", 0.4306, 0.0152, 0.0385], ["C", "2i", 0.4397, 0.2857, 0.4179], ["H", "2i", -0.0006, 0.0798, 0.1212], ["H", "2i", 0.0092, 0.027, 0.2787], ["H", "2i", 0.1124, 0.6067, 0.9505], ["H", "2i", 0.0712, 0.5335, 0.4382], ["H", "2i", 0.1333, 0.1719, 0.5976], ["H", "2i", 0.1444, 0.5613, 0.1035], ["H", "2i", 0.1605, 0.1785, 0.9847], ["H", "2i", 0.2197, 0.8068, 0.5386], ["H", "2i", 0.271, 0.2562, 0.1662], ["H", "2i", 0.2845, 0.8663, 0.6426], ["H", "2i", 0.2893, 0.8681, 0.0481], ["H", "2i", 0.3559, 0.9128, 0.2006], ["H", "2i", 0.4095, 0.3823, 0.7907], ["H", "2i", 0.434, 0.3483, 0.0305], ["H", "2i", 0.4174, 0.6122, 0.689], ["H", "2i", 0.4296, 0.9617, 0.9103], ["H", "2i", 0.474, 1.0196, 0.5711], ["O", "2i", 0.2086, 0.6736, 0.7709], ["O", "2i", 0.2944, 0.4034, 0.8388], ["O", "2i", 0.2922, 0.2923, 0.4726], ["N", "2i", 0.3965, 0.6741, 0.2733], ["N", "2i", 0.4531, 0.4102, 0.3534]], "relaxed_in": "r²SCAN+rVV10", "starting_structure": "a measured one from the Crystallography Open Database"}, "ground_state": {"method": "r²SCAN+rVV10", "program": "dft", "energy_above_hull_meV_per_atom": 119, "magnetic_order": "none"}, "notes_on_the_results": {"notes": ["Every transition is moved up by 0.80 eV, which makes the least direct gap 4.37 eV, as in HSE06. That is also its band gap.", "The transition across r²SCAN+rVV10's least direct gap, at the zone-boundary point k = (0.5, 0, 0), is forbidden or nearly so: its Kane energy 2|p|²/m is under 0.01 eV. The first transition at that point whose mean Kane energy is 1 eV or more lies 0.07 eV higher.", "Some polarisation reaches 1 per μm at 4.37 eV, and at 5.05 eV all of them do, a spread of 0.68 eV. The first polarisation lies at 31° from b and the last at 49° from a, 77° apart.", "Up to 11 eV, the mean ε₂, smoothed by 0.1 eV, has 5 peaks, of which the lowest in energy and the most prominent are 2.2 at 4.9 eV, 2.3 at 6.9 eV, 1.3 at 8.0 eV and 1.7 at 10.1 eV.", "The remaining notes are on the crystal's structure and ground state.", "Its volume ends 6% smaller than in the measured structure from which it began. The calculation leaves out thermal and zero-point expansion."]}, "run_times": {"this_property": ["HSE06 single point with band energies (68 atoms, 12 k-points, bands at 6 k-points): 44 s on 16 vCPUs (Intel Xeon).", "r²SCAN+rVV10 single point with independent-particle optics (68 atoms, 40 k-points, 20-point k-mesh for the optics, 240 bands, k·p interpolation between the k-points): 33 s on 16 vCPUs (AMD EPYC).", "r²SCAN+rVV10 single point with independent-particle optics (68 atoms, 40 k-points, 1 k-point for the optics, 97 empty bands): 49 s on 16 vCPUs (Intel Xeon).", "Together these used 34 vCPU-minutes."]}}